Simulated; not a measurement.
{"formula": "Rb2SnSi3O9", "space_group": "P6_3/m", "property": "lattice thermal conductivity", "of": {"temperature_K": 300}, "method": {"name": "the phonons' Boltzmann equation with three-phonon, four-phonon and isotope scattering, and wave-like tunnelling between branches, on forces from r²SCAN", "program": "The DFT code, phono3py 4.13 and FourPhonon 1.3, with our own scripts for the force constants", "known_error": "In our test of r²SCAN near 300 K on 44 crystals that are bonded in three dimensions, it lay typically 13% above single crystals' measured values and 50% above polycrystals', and one in ten was off by a factor of 2."}, "notes": ["The conductivity is a mean over directions, for the perfect lattice as it is at 0 K, whether or not that survives to this temperature.", "The force constants were fitted to the forces in 48 randomly displaced supercells, with Born charges found by perturbation theory with r²SCAN.", "The strongest bonds set the cubic forces' share, which says little of a loosely held atom.", "The carriers' medians are weighted by the heat that each mode carries, and that of the free path needn't be the product of the other two. These medians follow whichever modes still carry the heat, so more scattering can raise them.", "Branches are counted from the lowest at each wavevector.", "The phonons' mesh has 245 wavevectors, and a listed mode's share of the heat is that of all its equivalent wavevectors together. The modes nearest Γ also stand for the longer waves that the mesh misses, so their shares, and those of the lowest frequencies, depend on the mesh. The four-phonon rates are sampled at random, so the lifetime and share of a mode that is scattered mostly that way can be far off.", "Tunnelling between branches is in the conductivity, and is left out of the shares of the heat and of the medians.", "An element's sites are numbered in the order in which the structure lists them.", "Wavevectors q are in the reciprocal axes of the conventional cell.", "The values leave out spin–orbit coupling.", "The remaining notes are on the crystal's structure and ground state.", "The gap in r²SCAN is typically 20 to 30% too narrow, by our tests."], "structure": {"cell": {"a": 7.002, "c": 10.079}, "sites": [["Rb", "4f", "1/3", "2/3", 0.0595], ["Sn", "2b", 0, 0, 0], ["Si", "6h", 0.3834, 0.1369, 0.25], ["O", "6h", 0.4959, 0.4073, 0.25], ["O", "12i", 0.0322, 0.7769, 0.6141]], "relaxed_in": "r²SCAN", "starting_structure": "a measured one from the Crystallography Open Database"}, "values": {"conductivity_W_per_m_K": 2.5, "conductivity_by_axis_W_per_m_K": {"a": 2.3, "b": 2.3, "c": 2.9}, "isotopically_pure_conductivity_W_per_m_K": 2.5, "conductivity_in_100_nm_grains_W_per_m_K": 1.9, "conductivity_by_axis_within_one_100_nm_grain_W_per_m_K": {"a": 1.7, "b": 1.7, "c": 2.3}, "frequency_below_which_heat_is_carried_in_100_nm_grains_cm-1": {"50%": 61, "90%": 280}, "percent_of_heat_by_the_lowest_three_branches_in_100_nm_grains": 53, "lattice_thermal_diffusivity_mm2_per_s": 1.2, "isochoric_heat_capacity_MJ_per_m3_K": 2.0, "heat_carriers": {"median_free_path_nm": 28, "median_speed_km_per_s": 3.0, "median_lifetime_ps": 7.9, "percent_of_heat_capacity_that_carries_half_the_heat": 0.54}, "frequency_below_which_heat_is_carried_cm-1": {"50%": 50, "90%": 237}, "percent_of_heat_by_frequency_cm-1": {"0 to 50": 49, "50 to 100": 23, "100 to 150": 10, "150 to 200": 6, "200 to 250": 3, "250 to 300": 3, "300 to 350": 1, "350 to 400": 1, "over 400": 5}, "percent_of_heat_by_branch": {"1": 15, "2": 31, "3": 20, "4": 1, "5": 1, "6": 0, "7 to 90": 33}, "modes_that_carry_the_most_heat": [{"branch": 2, "at": "q = (1/7, 0, 1/5)", "equivalent_wavevectors": 12, "frequency_cm-1": 36, "speed_km_per_s": 3.2, "lifetime_ps": 30, "percent_of_heat": 11.1}, {"branch": 2, "at": "q = (1/7, 0, 0)", "equivalent_wavevectors": 6, "frequency_cm-1": 28, "speed_km_per_s": 3.4, "lifetime_ps": 31, "percent_of_heat": 7.6}, {"branch": 3, "at": "q = (1/7, 0, 0)", "equivalent_wavevectors": 6, "frequency_cm-1": 46, "speed_km_per_s": 5.6, "lifetime_ps": 11, "percent_of_heat": 7.5}, {"branch": 3, "at": "q = (1/7, 0, 1/5)", "equivalent_wavevectors": 12, "frequency_cm-1": 59, "speed_km_per_s": 4.7, "lifetime_ps": 7.6, "percent_of_heat": 5.9}, {"branch": 1, "at": "q = (1/7, 0, 1/5)", "equivalent_wavevectors": 12, "frequency_cm-1": 35, "speed_km_per_s": 3.0, "lifetime_ps": 14, "percent_of_heat": 4.4}, {"branch": 3, "at": "q = (0, 0, 1/5)", "equivalent_wavevectors": 2, "frequency_cm-1": 43, "speed_km_per_s": 6.0, "lifetime_ps": 15, "percent_of_heat": 3.7}, {"branch": 1, "at": "q = (1/7, 0, 0)", "equivalent_wavevectors": 6, "frequency_cm-1": 26, "speed_km_per_s": 3.2, "lifetime_ps": 12, "percent_of_heat": 2.6}, {"branch": 2, "at": "q = (1/7, 1/7, 1/5)", "equivalent_wavevectors": 12, "frequency_cm-1": 50, "speed_km_per_s": 2.7, "lifetime_ps": 11, "percent_of_heat": 2.4}], "heat_capacity_weighted_anharmonic_linewidth_percent_of_frequency": 2.4, "cubic_forces_at_classical_thermal_displacements_percent_of_harmonic": 14, "four_phonon_percent_of_heat_carrying_phonons_scattering": 15, "tunnelling_percent_of_conductivity": 18}, "ground_state": {"method": "r²SCAN", "program": "dft", "energy_above_hull_meV_per_atom": 0, "magnetic_order": "none"}, "notes_on_the_results": {"notes": ["The conductivity would be 17% higher without four-phonon scattering, and unchanged in the relaxation-time approximation.", "Our own correction for the longest sound waves, which phono3py's mesh samples poorly, gives 14% of the conductivity.", "The grains' walls are taken to scatter every phonon. The conductivity in grains includes 0.45 W/(m K) of tunnelling, which was calculated again with the walls' scattering added to the modes' widths. The values by axis within one grain include tunnelling.", "Tunnelling isn't calculated again for the mean values without four-phonon scattering and with one isotope of each element, but is held at 0.45 W/(m K).", "By the fitted force constants, the lowest optical mode at Γ is 71 cm⁻¹, moving the atoms mostly along c, with 99% of its kinetic energy on Rb; and the lowest mode of the waves that double the cell, at M, is 45 cm⁻¹, with 55% of its kinetic energy on O (31% on O2 and 24% on O1) and 34% on Sn. A mode can be low because its atoms are heavy, so these shares needn't show which atom is held most loosely.", "A separate calculation of its harmonic spectrum, by frozen waves, found no imaginary mode at its own wavevectors."]}, "run_times": {"this_property": ["Drawing of randomly displaced supercells: 2 s on 4 vCPUs (AMD EPYC).", "r²SCAN single point, 42 runs: from 9 s (150 atoms, 1 k-point) to 31 s (150 atoms, 6 k-points) on 16 vCPUs (AMD EPYC), summing to 11 min.", "r²SCAN single point, 10 runs: from 13 s (90 atoms, 1 k-point) to 24 s (120 atoms, 1 k-point) on 4 vCPUs (AMD EPYC), summing to 3.1 min.", "r²SCAN DFPT permittivity and Born charges with their ground state (30 atoms, 48 k-points, further k-points of its own for the field's response): 19 s on 16 vCPUs (AMD EPYC).", "phono3py and FourPhonon, phonon Boltzmann transport with three-phonon scattering and randomly sampled four-phonon processes, after a fit of force constants to given forces (30 atoms, 245 three-phonon q-points): 6.1 min on 16 vCPUs (AMD EPYC).", "Together these used 4.7 vCPU-hours."]}}